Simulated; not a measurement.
{"formula": "Pb2PdCl6", "space_group": "P2_1/c", "property": "Seebeck coefficient against doping and temperature", "of": {"carriers": "holes"}, "method": {"name": "Boltzmann equation at a constant relaxation time, on r²SCAN's bands with spin–orbit coupling and without rVV10", "program": "The DFT code and BoltzTraP2 26.3.1", "known_error": "In our only tests with gaps over 1 eV in r²SCAN, on three oxides and TiCoSb, whose gaps reach 2.2 eV, it fell short of all 14 measured coefficients, typically by a third. Our checks add no k-points between the lines that a note describes, so a value can occasionally be off by several times what they show, above all where many bands cross near an edge, as in a supercell."}, "notes": ["Each mass is that of one parabolic band with as many holes and the same conductivity or Seebeck coefficient.", "While one sign of carrier conducts, the coefficient depends on how the relaxation time changes with energy, and not on its length. The second set of values has scattering in proportion to the density of states, which in doped crystals missed measurements by more, nearly always falling short, and sometimes had the wrong sign.", "The highest power factor is sought among the dopings of 10¹⁷ to 10²¹ per cm³ that give the coefficient the carriers' own sign, and leave the Fermi level within 0.5 eV of the gap.", "Doping only moves the Fermi level in the static crystal's bands, which is crude at 10²¹ per cm³. Phonon drag and polarons are left out, and whether the crystal can be so doped or so heated isn't calculated.", "The remaining notes are on the crystal's structure and ground state.", "In our tests on compounds of Rh, Ir, Pd, Pt or Au with oxygen or a halogen, the gap in r²SCAN+rVV10 was typically 30 to 50% narrower than HSE06's, which may itself be too wide."], "caution": "Some of these results are doubtful; see the notes after them.", "structure": {"cell": {"a": 8.964, "b": 6.192, "c": 8.146, "beta": 90.85}, "sites": [["Pb", "4e", 0.2785, 0.0508, 0.6208], ["Pd", "2a", 0, 0, 0], ["Cl", "4e", 0.0487, 0.1923, 0.3483], ["Cl", "4e", 0.2457, 0.6106, 0.4717], ["Cl", "4e", 0.4385, 0.1369, 0.3282]], "relaxed_in": "r²SCAN+rVV10", "starting_structure": "a calculated one from the Materials Project"}, "values": {"net_doping_per_cm3": [1e+18, 1e+19, 1e+20, 1e+21], "seebeck_coefficient_microvolt_per_K": {"300 K": [703, 505, 306, 106], "600 K": [750, 552, 353, 152], "900 K": [760, 572, 373, 170]}, "seebeck_coefficient_with_scattering_by_density_of_states_microvolt_per_K": {"300 K": [704, 505, 305, 93], "600 K": [744, 546, 347, 146], "900 K": [764, 570, 372, 171]}, "seebeck_coefficient_by_axis_microvolt_per_K": {"best conducting": {"300 K": [697, 498, 299, 100], "600 K": [744, 545, 347, 146], "900 K": [757, 567, 368, 166]}, "second": {"300 K": [726, 528, 328, 122], "600 K": [766, 568, 369, 165], "900 K": [770, 583, 384, 179]}, "third": {"300 K": [646, 448, 247, null], "600 K": [null, null, null, null], "900 K": [null, null, null, null]}}, "conductivity_over_relaxation_time_1e18_per_ohm_m_s": {"300 K": [0.0057, 0.057, 0.56, 5.4], "600 K": [0.0049, 0.049, 0.49, 4.5], "900 K": [0.0042, 0.041, 0.41, 3.8]}, "conductivity_over_relaxation_time_by_axis_1e18_per_ohm_m_s": {"best conducting": {"300 K": [0.012, 0.12, 1.2, 11], "600 K": [0.0097, 0.097, 0.96, 8.6], "900 K": [0.008, 0.079, 0.78, 7.1]}, "second": {"300 K": [0.0047, 0.047, 0.48, 5.3], "600 K": [0.0048, 0.048, 0.48, 4.7], "900 K": [0.0044, 0.043, 0.43, 4.1]}, "third": {"300 K": [0.00053, 0.0053, 0.05, 0.28], "600 K": [null, null, null, null], "900 K": [null, null, null, null]}}, "undoped_seebeck_coefficient_microvolt_per_K": {"900 K": 268}, "undoped_seebeck_coefficient_with_scattering_by_density_of_states_microvolt_per_K": {"900 K": 588}, "undoped_seebeck_coefficient_by_axis_microvolt_per_K": {"best conducting": {"900 K": 331}, "second": {"900 K": 224}, "third": {"900 K": null}}, "undoped_conductivity_over_relaxation_time_1e18_per_ohm_m_s": {"900 K": 0.0006}, "undoped_conductivity_over_relaxation_time_by_axis_1e18_per_ohm_m_s": {"best conducting": {"900 K": 0.0011}, "second": {"900 K": 0.00065}, "third": {"900 K": 6e-05}}, "undoped_carriers_of_each_sign_per_cm3": {"900 K": 9.2e+16}, "fermi_level_below_the_valence_band_top_eV": {"300 K": [-0.16, -0.1, -0.04, 0.05], "600 K": [-0.36, -0.24, -0.12, 0.02], "900 K": [-0.57, -0.39, -0.21, -0.01]}, "conductivity_mass_in_electron_masses": {"300 K": [5.0, 5.0, 5.0, 5.2], "600 K": [5.7, 5.7, 5.8, 6.2], "900 K": [6.8, 6.8, 6.9, 7.5]}, "seebeck_mass_in_electron_masses": {"300 K": [5.1, 5.1, 5.0, 3.9], "600 K": [3.6, 3.6, 3.6, 3.1], "900 K": [2.8, 2.8, 2.8, 2.5]}, "highest_power_factor_over_relaxation_time_1e10_W_per_m_K2_s": {"300 K": 7.7, "600 K": 11, "900 K": 11}, "doping_at_that_power_factor_per_cm3": {"300 K": 4e+20, "600 K": 7e+20, "900 K": 8e+20}, "seebeck_coefficient_at_that_power_factor_microvolt_per_K": {"300 K": 179, "600 K": 189, "900 K": 195}, "gap_of_these_bands_eV": 1.56}, "ground_state": {"method": "r²SCAN+rVV10", "program": "dft", "energy_above_hull_meV_per_atom": 4, "magnetic_order": "none"}, "notes_on_the_results": {"notes": ["The undoped crystal's own electrons and holes change the coefficient by 10 μV/K or more up to 10¹⁸ per cm³ at 900 K, and the second set's often at heavier doping and lower temperature too. Those values hang on the gap, and on giving electrons and holes the same relaxation time. r²SCAN usually makes a gap too narrow. HSE06 gives these bands a gap of 2.83 eV.", "The bands have a gap of 1.56 eV, against a gap of 1.60 eV without spin–orbit coupling.", "Within 0.3 eV of their top, the valence bands have maxima at the zone-boundary point k = (0.5, 0, 0) (one valley) and at the zone-boundary point k = (0, 0.5, 0.5) (one valley, 0.13 eV lower). Here k is in the reciprocal axes of the conventional cell. Valleys with a barrier of under 15 meV between them count as one. Where two bands cross, the interpolation can make the crossing look like a valley.", "The sums count the calculated bands' states within 1.2 eV of the band edges, with BoltzTraP2's limit on the Fermi function's argument (fd._FD_XMAX) set to 60. For the second set, our script finds the mean squared velocity at each energy in bins of 0.005 meV, on up to eight randomly shifted k-meshes.", "BoltzTraP2 interpolated the bands from 377 k-points that symmetry leaves distinct, and misses further points near the edges by about 1 meV. The crystal's lattice planes lie up to 9.0 Å apart, so each k-point near a band edge was put on a line of 12 across the zone, at right angles to those planes. As a check, the sums were repeated with lines of half as many, and with a Fourier series that is smoother from one line to the next, each time with other random shifts. That changes the given tables of Seebeck coefficients and conductivities by 5% or less, with a coefficient's size taken as at least 86 μV/K and at most 500. Any that it changes by over 5%, or doesn't give, is null, as is an axis's coefficient wherever its conductivity is. So is any mass or power factor that rests on one, or itself changes by over 10%, or whose best doping isn't settled.", "The undoped values hang on the gap, and the coefficient above all on the assumption that electrons and holes have the same relaxation time. At 900 K they hold only for a perfect crystal, since a real one's defects can outnumber so few carriers. At 300 and 600 K so few carriers cross the gap that they aren't given.", "The values without an axis are for grains of all orientations side by side. In so low a symmetry the axes are the conductivity's principal ones, which are found anew at each doping and temperature. It can conduct under 5% as well along the third as it does at best, so the coefficient there is of little use."]}, "run_times": {"this_property": ["r²SCAN single point (18 atoms, 24 k-points): 14 s on 4 vCPUs (AMD EPYC).", "r²SCAN single point (18 atoms, 90 k-points): 10 s on 16 vCPUs (AMD EPYC).", "r²SCAN single point with band energies, 2 runs (18 atoms, 24 k-points): 13 s (bands at 45 k-points) and 15 s (bands at 74 k-points) on 16 vCPUs (AMD EPYC).", "r²SCAN+SOC single point with band energies, 2 runs (18 atoms, 24 k-points): 30 s (bands at 30 k-points) and 2.5 min (bands at 169 k-points) on 16 vCPUs (Intel Xeon).", "r²SCAN+SOC single point with band energies (18 atoms, 24 k-points, bands at 224 k-points): 5.3 min on 16 vCPUs (Intel Xeon).", "BoltzTraP2, band interpolation and Boltzmann transport, 3 runs (18 atoms, 12 bands): from 8 s (194 irreducible k-points) to 9 s (377 irreducible k-points) on 4 vCPUs (AMD EPYC), summing to 26 s.", "BoltzTraP2, band interpolation and search for valleys (18 atoms, 12 bands, 159 irreducible k-points): 2 s on 4 vCPUs (AMD EPYC).", "Together these used 2.4 vCPU-hours."]}}